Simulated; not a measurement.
{"formula": "CoRh3", "space_group": "Imm2", "property": "magnetocrystalline anisotropy and orbital moments", "method": {"name": "r²SCAN with spin–orbit coupling, in the projected form, by second variation, summed by tetrahedra", "program": "dft", "known_error": "On 20 ferromagnetic metals in our tests, given their measured structures and orders, it had the measured easy direction for 16 and the anisotropy constant within a factor of two for 10, but another order can reverse its sign. r²SCAN has no unique form for spins that can tilt. On 60 random magnets with small cells, in the DFT code but with smearing, older PAW data and coarser k-meshes, the spin–orbit part in its multicollinear form, which we trust less, differed from the projected form's by a median of 21%, and had the other sign for 6. In the projected form, second variation came within 10% of self-consistent runs for 56 of the 58 of those that had both."}, "notes": ["The anisotropy is for 0 K, and includes the dipolar energy. We haven't tested the orbital moments against measurements.", "An element's sites are numbered as they come in the structure.", "The remaining notes are on the crystal's structure and ground state.", "r²SCAN puts the magnetic metals Cr, Fe and Co too low in energy beside many of their compounds, so one that has been made can seem unstable, most of all where that element is among its competing phases.", "r²SCAN can give a metal moments that are too large, or that the real one lacks, and can choose the wrong order."], "caution": "Some of these results are doubtful; see the notes after them.", "structure": {"cell": {"a": 2.676, "b": 8.515, "c": 4.646}, "sites": [["Co", "2a", 0, 0, 0], ["Rh", "2b", 0, 0.5, 0.0044], ["Rh", "4d", 0, 0.2526, 0.6728]], "relaxed_in": "r²SCAN", "starting_structure": "a calculated one from the Alexandria database"}, "values": {"anisotropy_constant_MJ_per_m3": 0.13, "anisotropy_energy_meV_per_magnetic_atom": 0.042, "easy_axis": "a", "hard_axis": "b", "direction_is_clear_of_the_k_point_error": false, "spin_magnetisation_T": 0.82, "orbital_moments_μB": {"spins along a": {"Co": 0.095, "Rh1": 0.024, "Rh2": 0.032}, "spins along c": {"Co": 0.093, "Rh1": 0.02, "Rh2": 0.029}}}, "ground_state": {"method": "r²SCAN", "program": "dft", "energy_above_hull_meV_per_atom": 28, "magnetic_order": "ferromagnetic"}, "notes_on_the_results": {"notes": ["Spin–orbit coupling is added to the collinear state by second variation. In r²SCAN the spin moments within atomic spheres are Co 2.28, Rh1 0.52, Rh2 0.56 μB. The magnetic atoms are taken to be those of Co.", "The easiest direction comes out as a. Spins along c cost 0.042 meV per magnetic atom more, and along b, the hardest, 0.144. The barrier between the first two is K = 0.126 MJ/m³, to within about 0.111 from the k-points and how they are summed. K is too near its error, so which direction is easier isn't settled.", "In meV per magnetic atom, the energy along c less that along a is made of +0.039 from spin–orbit coupling in second variation with smearing, −0.016 from removing the smearing and +0.019 from the dipolar fields between the atoms (without a sample's shape). Half the change in each element's spin–orbit energy is Co +0.077, Rh −0.026. That splits what two elements cause together equally between them, and would add up to the first part if second order were exact.", "Orbital moments are means over a site's atoms, projected on orthogonalised (Löwdin) atomic orbitals, in second variation, and positive where parallel to the atom's spin.", "The anisotropy field 2|K|/M would be 0.385 T and the hardness 0.48, but no field, magnetic hardness or energy product is given as a value, since K's sign isn't settled.", "The dipolar part is summed over the spin density of the run without spin–orbit coupling. It leaves out each atom's field on itself, taking an atom to be all the points that lie nearest to it. With touching spheres as the atoms, it would be +0.0180 meV per magnetic atom, in place of +0.0187.", "In its projected form, r²SCAN sees the spin density only along the direction that is being tested, so a tilt of the spins away from that direction has no exchange field.", "The finest k-mesh has 26,460 points. The directions' energies are summed on it by tetrahedra, which have no smearing but converge more slowly with the k-mesh. The density, the spin and orbital moments and the elements' shares have a Gaussian smearing of 0.1 eV. The PAW data and the cutoff, of 561 eV, are the defaults of the DFT code.", "The remaining notes are on the crystal's structure and ground state.", "Another structure of this formula, one built by analogy with a form of FeRh₃, in space group P6_3/mmc, lies 12 meV per atom below the crystal."]}, "run_times": {"this_property": ["r²SCAN single point (4 atoms, 980 k-points, spin-polarised): 57 s on 4 vCPUs (Intel Xeon).", "NumPy and SciPy, dipolar sum over the spin density: 3 s on 4 vCPUs (Intel Xeon).", "r²SCAN single point with force-theorem magnetic anisotropy, continued from the converged state, 2 runs (4 atoms, 980 k-points, spin-polarised): 6.0 min (7,840-point k-mesh for the non-self-consistent bands) and 19 min (26,460-point k-mesh for the non-self-consistent bands) on 4 vCPUs (Intel Xeon).", "Together these used 1.8 vCPU-hours."]}}